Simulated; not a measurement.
{"formula": "SrCrMnP2", "space_group": "I-4m2", "property": "Bader charges", "method": {"name": "r²SCAN, with Bader's analysis of the density", "program": "our DFT code", "known_error": "In our tests on over 100 crystals, our DFT code's and VASP's mean charges of an element differed by 0.01 e in the median, and by about 0.3 e at most, in perchlorates, where our DFT code's match a calculation with all the electrons."}, "notes": ["A Bader charge is not an oxidation state: in a salt it's usually smaller, and in an alloy it also counts how the atoms share the space.", "Our own script averages the atoms' charges, and gives any maximum of the density on a bond between two like atoms of a non-metal or metalloid to those atoms.", "Electrons between the atoms, as in an electride, count as an atom's unless the density has a maximum there.", "The remaining notes are on the crystal's structure and ground state.", "r²SCAN can give a metal moments that are too large, or that the real one lacks, and can choose the wrong order."], "structure": {"cell": {"a": 4.006, "c": 12.001}, "sites": [["Sr", "2a", 0, 0, 0], ["Cr", "2c", 0, 0.5, 0.25], ["Mn", "2d", 0, 0.5, 0.75], ["P", "4e", 0, 0, 0.3605]], "relaxed_in": "r²SCAN", "starting_structure": "a calculated one from the Alexandria database"}, "values": {"mean_charges_e": {"Sr": 1.46, "Cr": 0.83, "Mn": 0.73, "P": -1.51}, "mean_basin_volumes_Å3": {"Sr": 19.0, "Cr": 12.5, "Mn": 12.7, "P": 26.1}}, "ground_state": {"method": "r²SCAN", "program": "our DFT code", "energy_above_hull_meV_per_atom": 0, "magnetic_order": "antiferromagnetic"}, "run_times": {"this_property": ["Our DFT code, r²SCAN single point with Bader charges (10 atoms, 512 k-points, spin-polarised): 34 s on 16 vCPUs (AMD EPYC)."]}}